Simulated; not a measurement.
{"formula": "C6H8CdN10S2", "space_group": "P2_1/c", "property": "relaxed structure and formation energy", "method": {"name": "r²SCAN+rVV10", "program": "dft", "known_error": "On molecular and organic crystals with hydrogen in our tests, none with a Hubbard U, it put 14 formation energies 0.1 eV per atom below their measured enthalpies, and made volumes 5% too small, on average. Its competing phases and elements may have used one too. Put on one zero, their energies agreed within 0.13 meV per atom in nine of ten, but about one magnetic run in fifty ended in another state."}, "notes": ["DFT took every step of the relaxation. No distortion of lower symmetry was looked for, except any that an order of spins or orbitals brings, so the crystal may be unstable against one.", "The hull is built from a list of measured and predicted phases of these elements, in the same method. Most of those were relaxed by a learned potential and then loosely by DFT, which in a few left the potential's cell as it was.", "The formation energy leaves out zero-point energy, which matters with so much hydrogen, and in our tests those of compounds rich in N–H bonds lay 0.06 to 0.19 eV per atom below their measured enthalpies.", "An organic compound can lie far above the hull and still keep, since its bonds change only over high barriers.", "The groups are judged by their atoms' distances, and leave out bonds to metals.", "A label such as C1 counts that element's sites, in the structure's order.", "The formation energy is relative to hcp Cd, graphite, N₂ molecules, H₂ molecules and orthorhombic S₈.", "Another structure of this formula may hold other molecules, as an isomer does, and then isn't a form of the same compound.", "The gap in r²SCAN+rVV10 is typically 20 to 30% too narrow, by our tests."], "structure": {"cell": {"a": 9.78, "b": 5.633, "c": 13.561, "beta": 124.57}, "sites": [["Cd", "2a", 0, 0, 0], ["C", "4e", 0.0687, 0.0034, 0.6451], ["C", "4e", 0.3529, 0.2142, 0.5815], ["C", "4e", 0.481, 0.0093, 0.8789], ["N", "4e", 0.1056, 0.6748, 0.1207], ["N", "4e", 0.2722, 0.0876, 0.0661], ["N", "4e", 0.3723, 0.5996, 0.8637], ["N", "4e", 0.377, 0.6007, 0.5905], ["N", "4e", 0.4914, 0.7322, 0.3843], ["H", "4e", 0.3318, 0.6469, 0.9157], ["H", "4e", 0.3085, 0.0339, 0.5719], ["H", "4e", 0.371, 0.1087, 0.8535], ["H", "4e", 0.2738, -0.1189, 0.2766], ["S", "4e", 0.0245, 0.2512, 0.1843]], "relaxed_in": "r²SCAN+rVV10", "before_relaxation": {"source": "a measured one from the Crystallography Open Database", "space_group": "P2_1/c", "cell": {"a": 9.626, "b": 5.73, "c": 14.096, "beta": 122.15}, "sites": [["Cd", "2a", 0, 0, 0], ["C", "4e", 0.0551, 0.0041, 0.6369], ["C", "4e", 0.3568, 0.2272, 0.5814], ["C", "4e", 0.4756, 0.0141, 0.8731], ["N", "4e", 0.0811, 0.674, 0.1114], ["N", "4e", 0.2741, 0.0801, 0.0648], ["N", "4e", 0.3637, 0.6132, 0.8552], ["N", "4e", 0.3819, 0.6066, 0.5931], ["N", "4e", 0.4857, 0.7205, 0.3798], ["H", "4e", 0.2648, 0.6575, 0.8306], ["H", "4e", 0.3133, 0.0773, 0.5684], ["H", "4e", 0.3796, 0.0987, 0.8478], ["H", "4e", 0.388, 0.0328, 0.3648], ["S", "4e", 0.0225, 0.2433, 0.1763]]}}, "values": {"formation_energy_eV_per_atom": 0.054, "energy_above_hull_meV_per_atom": 287, "cohesive_energy_eV_per_atom": 4.4, "band_gap_eV": 4.45, "gap_is_direct": false, "least_direct_gap_eV": 4.48, "density_g_per_cm3": 2.14, "volume_Å3_per_atom": 11.39, "magnetic_order": "none", "covalent_groups_of_non_metals_per_formula_unit": {"CNS": 2, "C2H4N4": 2}, "dimensions_of_bonding": 1, "is_polar": false, "nearest_neighbours_Å": {"N–H": 1.02, "C–H": 1.08, "C–N": 1.18, "C–S": 1.63, "Cd–N": 2.28}, "neighbours": {"Cd": "4 N (2 at 2.28 and 2 at 2.33 Å) and 2 S at 2.76 Å [CdN₄S₂ octahedron, angles 87 to 93°]", "C1": "1 N at 1.18 Å and 1 S at 1.63 Å (N–C–S 178°)", "C2 and C3": "1 H at 1.08 Å and 2 N at 1.31 to 1.36 Å (N–C–N 109 to 110°)", "N1": "1 C at 1.18 Å and 1 Cd at 2.28 Å (C–N–Cd 143°)", "N2": "1 C at 1.31 Å, 1 N at 1.38 Å (C–N–N 109°) and 1 Cd at 2.33 Å", "N3": "2 H at 1.02 Å (107° apart) and 1 N at 1.40 Å", "N4": "1 C at 1.31 Å and 1 N at 1.38 Å (C–N–N 106°)", "N5": "2 C at 1.35 and 1.36 Å and 1 N at 1.40 Å", "H1": "1 N at 1.02 Å, facing 1 N at 2.58 Å (N–H···N 148°)", "H2 and H3": "1 C at 1.08 Å", "H4": "1 N at 1.02 Å, facing 1 N at 2.14 Å (N–H···N 153°)", "S": "1 C at 1.63 Å and 1 Cd at 2.76 Å (C–S–Cd 92°)"}, "lowest_mixture_of_other_formulas": [{"formula": "C3H6N6", "space_group": "P2_1/c", "share_of_atoms": 0.593, "formation_energy_eV_per_atom": -0.23}, {"formula": "N2", "space_group": "P4_2/mnm", "share_of_atoms": 0.118, "formation_energy_eV_per_atom": -0.047, "structure_is_from": "the Materials Project"}, {"formula": "(NH4)2S5", "space_group": "P2_1/c", "share_of_atoms": 0.111, "formation_energy_eV_per_atom": -0.3, "structure_is_from": "the Materials Project"}, {"formula": "C", "share_of_atoms": 0.104}, {"formula": "CdS", "space_group": "P6_3mc", "share_of_atoms": 0.074, "formation_energy_eV_per_atom": -0.786, "structure_is_from": "the Materials Project"}], "energy_above_that_mixture_meV_per_atom": 287}, "measured": ["The calculation began from the structure of COD 4511513 (doi:10.1021/cg060359k).", "Measured: volume 12.19 Å³/atom (293 K, diffraction)."], "notes_on_the_results": {"notes": ["Its volume ends 7% smaller than in the measured structure from which it began. The calculation leaves out thermal and zero-point expansion.", "The strongest bonds, judged by their lengths, form chains, and the shortest contact between those is N–H at 2.14 Å. Between atoms other than H it is N–N at 3.09 Å.", "Started from a learned potential's guess instead, DFT ends with 40 of the 54 atoms over 0.15 Å from the places that are given, by up to 2.11 Å for H, in a cell that is strained by up to 5%. That is 416 meV higher for all 54 atoms together.", "Another structure of this formula, in space group P2_1/c too but with its atoms arranged differently, lies 8 meV per atom above the crystal.", "No moments survive from a start with parallel spins.", "The band gap is indirect, from the zone-boundary point k = (0.5, 0, 0) to Γ. The least direct gap lies at Γ. Here k is in the reciprocal axes of the conventional cell."]}, "run_times": {"relaxation_and_ground_state": ["The learned potential PET-MAD, first guess at the structure, which DFT may not use (54 atoms): 42 s on 4 vCPUs (AMD EPYC).", "r²SCAN+rVV10 single point, 2 runs (54 atoms, 18 k-points, spin-polarised): 10 to 14 s each on 16 vCPUs (AMD EPYC).", "r²SCAN+rVV10 relaxation, 6 runs (54 atoms): from 9 s (12 k-points, 2 steps) to 46 s (12 k-points, 21 steps) on 16 vCPUs (AMD EPYC), summing to 3.1 min.", "r²SCAN+rVV10 single point with band energies, 3 runs (54 atoms, 18 k-points): from 11 s (bands at 10 k-points) to 28 s (bands at 67 k-points) on 16 vCPUs (AMD EPYC), summing to 58 s.", "Together these used 75 vCPU-minutes."]}}